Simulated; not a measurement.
{"molecule": "TaF5(NHMe2)", "what": "The cross section and rate for the ionisation of (dimethylamine)pentafluorotantalum by electrons, with its polarisability, in the gas", "formula": "C2H7F5NTa", "ligands": {"NHMe2": "dimethylamine"}, "about": "Each species is calculated as one molecule in vacuum, in its lowest form found. Molecules are chosen to fill series, and some have never been made.", "series": ["The ions of TaF5L (L neutral), in the gas"], "method": {"structure": "The lowest form found of the neutral, a singlet, from starts that the learned potential OrbMol-v2 proposed. It was relaxed in ωB97X-D3(BJ), in PySCF.", "cross_section": "The binary-encounter-Bethe (BEB) model of Kim and Rudd (Phys. Rev. A 50, 3954), a formula with no fitted constant, on the binding and kinetic energies of Hartree–Fock orbitals from PySCF 2.15.1. Those are in def2-TZVP. The level with the largest share (98%) of the orbital that ωB97X-D3(BJ)'s ion lacks is moved to ωB97M-V's vertical ionisation energy, as is any that lies above that, and the others keep Hartree–Fock's energies, which are often too deep. The rates depend strongly on those levels, so they're rougher than the peak. It's the total over all the ions that a collision gives, but leaves out excitation followed by autoionisation. Orbitals of like energies are listed together. Atoms beyond Ne have that basis uncontracted, and SBKJC core potentials, after Huo and Kim (Chem. Phys. Lett. 319, 576). Ionisation from those cores is left out.", "on_G₀W₀'s_levels": "The same sum, on ωB97X-D3(BJ)'s orbitals in that basis, with their binding energies from PySCF's G₀W₀ (density-fitted, by analytic continuation), and with no level moved. Each estimates a band of the photoelectron spectrum, without spin–orbit coupling, though beyond about 20 eV a real band often breaks up into satellites. Levels that DFT puts deeper than 40 eV only keep DFT's energies, and are marked so. A level's make-up is Löwdin's, in the free atoms' orbitals.", "dipole_and_polarisability": "ωB97M-V without its VV10 term, in PySCF, with all electrons in x2c-TZVPPall and diffuse functions. The polarisability is the electronic part alone, from the dipole in small static fields."}, "checks_against_measurements": ["On 1 measured peak cross section of a transition metal's compound, BEB on Hartree–Fock's levels is off by 0.30 Å² (2.0%), but that is too few to judge. BEB on G₀W₀'s levels is off by 9.7%.", "The rates, and the cross sections away from the peak, aren't checked.", "On 23 measured first photoelectron bands of transition metals' compounds (mostly closed shells), G₀W₀ is off by a mean of 0.25 eV (2.6%) and at most 0.7 eV, which passes the limit of 5% that was set beforehand. Their deeper levels aren't checked.", "On 16 measured polarisabilities (of hydrides, halides, three metallocenes and OsO4), ωB97M-V is off by a mean of 0.31 Å³ (3.6%), which passes the limit of 6% that was set beforehand, as do its trends. It had no case like this one, so this counts as unchecked."], "vertical_ionisation_energy_eV": {"ωB97M-V": 11.84, "PBE0-D3(BJ)": 11.58, "r²SCAN-D4": 11.27, "B2GP-PLYP-D3(BJ)": 11.86}, "Hartree–Fock_orbitals_[binding_eV,kinetic_eV,electrons]": [[13.5, 43.8, 2, "moved to the ionisation energy"], [15.3, 34.3, 4], [15.9, 34.9, 2], [16.6, 89.0, 2], [17.1, 86.1, 2], [17.2, 78.5, 10], [17.6, 70.3, 2], [17.7, 81.8, 2], [17.9, 62.7, 2], [18.7, 68.3, 6], [19.3, 67.9, 4], [19.7, 66.9, 2], [20.0, 77.9, 2], [20.2, 40.1, 2], [25.0, 37.9, 2], [27.2, 37.3, 2], [34.9, 47.7, 2], [41.5, 107.5, 4], [42.6, 104.5, 6], [54.0, 47.9, 6], [92.7, 36.3, 2], [307.3, 435.9, 4], [425.8, 601.9, 2], [715.2, 1013.4, 10]], "BEB_cross_section_Å²": {"12 eV": 0.0113, "15 eV": 0.235, "20 eV": 1.82, "30 eV": 6.53, "50 eV": 11.6, "70 eV": 13.7, "100 eV": 14.5, "200 eV": 13.1, "500 eV": 8.47, "1000 eV": 5.35}, "its_peak": {"eV": 106, "Å²": 14.6}, "BEB_rate_coefficient_for_Maxwellian_electrons_m³_per_s": {"kT = 2 eV": {"value": 4.9e-17, "with_the_methods'_highest_and_lowest_ionisation_energies": [4.8e-17, 6.1e-17]}, "kT = 3 eV": {"value": 7e-16, "with_the_methods'_highest_and_lowest_ionisation_energies": [6.9e-16, 7.8e-16]}, "kT = 5 eV": {"value": 7.6e-15, "with_the_methods'_highest_and_lowest_ionisation_energies": [7.6e-15, 8e-15]}, "kT = 10 eV": {"value": 6.1e-14, "with_the_methods'_highest_and_lowest_ionisation_energies": [6.1e-14, 6.3e-14]}}, "on_G₀W₀'s_levels": {"G₀W₀_levels_[binding_eV,kinetic_eV,electrons,make-up]": [[12.3, 48.6, 2, "50% N 2p"], [14.0, 91.5, 2, "100% F 2p"], [14.4, 49.2, 4, "36% C 2p, 27% F 2p"], [14.5, 71.7, 2, "71% F 2p"], [14.6, 85.8, 6, "95% F 2p"], [14.9, 73.3, 4, "76% F 2p"], [15.2, 79.1, 4, "88% F 2p"], [15.4, 48.0, 2, "39% C 2p, 36% F 2p"], [16.1, 62.2, 2, "55% F 2p"], [16.3, 72.7, 4, "76% F 2p"], [16.6, 68.1, 2, "76% F 2p, 20% Ta 5d"], [16.9, 46.5, 2, "30% C 2p, 26% F 2p"], [17.0, 77.3, 4, "80% F 2p"], [17.6, 40.6, 2, "31% C 2p, 24% N 2p"], [18.5, 34.4, 2, "36% N 2p, 30% C 2p"], [22.6, 38.7, 2, "35% H 1s, 29% C 2s"], [24.3, 38.5, 2, "48% C 2s, 30% H 1s"], [30.1, 48.5, 2, "49% N 2s"], [35.5, 109.8, 4, "95% F 2s"], [36.4, 105.6, 6, "86% F 2s"], [48.3, 46.9, 6, "94% Ta 5p", "DFT's"], [82.6, 36.6, 2, "98% Ta 5s", "DFT's"], [281.2, 435.5, 4, "99% C 1s", "DFT's"], [394.4, 601.4, 2, "100% N 1s", "DFT's"], [673.5, 1012.9, 10, "100% F 1s", "DFT's"]], "BEB_cross_section_Å²": {"15 eV": 0.308, "20 eV": 3.25, "30 eV": 8.8, "50 eV": 14.5, "70 eV": 16.7, "100 eV": 17.4, "200 eV": 15.4, "500 eV": 9.84, "1000 eV": 6.18}, "its_peak": {"eV": 100, "Å²": 17.4}, "BEB_rate_coefficient_for_Maxwellian_electrons_m³_per_s": {"kT = 2 eV": 7.5e-17, "kT = 3 eV": 1.1e-15, "kT = 5 eV": 1.1e-14, "kT = 10 eV": 8.3e-14}, "agreement": "Its first level, at 12.25 eV, is 3% above ωB97M-V's vertical ionisation energy without its spin–orbit shift. Its peak is 20% above that on Hartree–Fock's levels, and its rate at kT = 3 eV is 59% above theirs."}, "in_ωB97M-V": {"dipole_moment_D": 5.4, "mean_polarisability_Å³": 11.2}, "atoms_in_ωB97X-D3(BJ)_Å": "Ta 0.000 0.000 0.000; F -1.294 0.640 -1.228; F -0.512 1.367 1.209; F -1.020 -1.375 0.737; F 1.573 -0.259 1.012; F 0.802 -0.981 -1.400; C 1.511 1.637 -2.325; N 1.125 1.804 -0.907; C 2.251 2.302 -0.086; H 2.286 0.863 -2.394; H 0.637 1.310 -2.903; H 1.898 2.583 -2.736; H 0.385 2.503 -0.870; H 3.048 1.549 -0.080; H 2.641 3.248 -0.495; H 1.909 2.457 0.945", "run_times": ["ωB97X-D3(BJ) relaxations of a neutral species, with its vibrations, and its single points in four functionals and with spin–orbit coupling, and its ions at that structure, its Hartree–Fock orbitals and its dipole in small fields, in PySCF (16 atoms): 1,269 s on 8 vCPUs (AMD EPYC).", "ωB97X-D3(BJ) single points of a neutral and its cation, with the neutral's Hartree–Fock orbitals and G0W0 levels, in PySCF (16 atoms): 204 s on 8 vCPUs (Intel Xeon)."]}